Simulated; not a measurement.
{"formula": "Sr2VMoO6", "space_group": "Pmmm", "property": "refractive index and optical absorption", "method": {"name": "r²SCAN+U by independent particles, moved to HSE06's gap, without excitons, local fields, phonons or spin–orbit coupling", "program": "our DFT code", "known_error": "Our tests don't cover a spectrum that fails its checks."}, "notes": ["The remaining notes are on the crystal's structure and ground state.", "In r²SCAN+U, our DFT code puts Mo₂O₃, of which our lists have no measured sample, 0.2 eV per Mo below a mixture of Mo and MoO₂, with the metal at its fitted energy. VASP, whose U acts on other orbitals, puts it 0.1 eV above. So the energy of a reaction in which trivalent Mo changes its valence is unsure by a few tenths of an eV per Mo, which can bear on the energy above the hull.", "The gap in r²SCAN+U may be too narrow, but a U on Mo or W can also open a gap in a crystal that is really a metal.", "r²SCAN+U can choose the wrong magnetic order, or give one to a crystal that really has none."], "caution": "Some of these results are doubtful; see the notes after them.", "values": {"refractive_index_at_589_nm": null, "onset_of_direct_absorption_at_1_per_μm_eV": null}, "structure": {"cell": {"a": 3.966, "b": 7.803, "c": 7.911}, "sites": [["Sr", "4u", 0, 0.2441, 0.2472], ["V", "1b", 0.5, 0, 0], ["V", "1h", 0.5, 0.5, 0.5], ["Mo", "1d", 0.5, 0, 0.5], ["Mo", "1f", 0.5, 0.5, 0], ["O", "1a", 0, 0, 0], ["O", "1c", 0, 0, 0.5], ["O", "1e", 0, 0.5, 0], ["O", "1g", 0, 0.5, 0.5], ["O", "2o", 0.5, 0.2376, 0], ["O", "2p", 0.5, 0.2423, 0.5], ["O", "2s", 0.5, 0, 0.2485], ["O", "2t", 0.5, 0.5, 0.2495]], "relaxed_in": "r²SCAN+U (U = 1 eV on V and 2.7 eV on Mo)", "starting_structure": "a calculated one from the Materials Project"}, "ground_state": {"method": "r²SCAN+U", "program": "our DFT code", "energy_above_hull_meV_per_atom": 25, "magnetic_order": "antiferromagnetic"}, "notes_on_the_results": {"notes": ["The unshifted direct gap is under 0.15 eV. The dipoles grow as one over that gap, and a shift doesn't shrink them, so the absorption near the edge can be far too high. So none of the figures in these notes is given as a value.", "Optical spectrum by independent particles, in our DFT code with r²SCAN+U, without excitons, local fields, phonons or spin–orbit coupling. Every transition is moved up by 0.59 eV, which makes the least direct gap 0.66 eV, as in HSE06. The band gap in HSE06 is 0.63 eV, and without phonons nothing is absorbed between the two.", "The transition across r²SCAN+U's least direct gap is forbidden or nearly so: its Kane energy 2|p|²/m is under 0.01 eV. The first one at that point whose mean Kane energy is 1 eV or more lies 1.55 eV higher.", "Averaged over polarisations, absorption reaches 1 per μm (10⁴ cm⁻¹) at 1.42 eV, which is 0.79 eV above the band gap of 0.63 eV, and 10 per μm at 1.50 eV. At 589 nm (2.10 eV) it is 21 per μm. Direct absorption that is under 1 per μm, but can still matter in a thick piece, begins at the least direct gap of 0.66 eV.", "Some polarisation reaches 1 per μm at 1.39 eV, and at 2.00 eV all of them do, a spread of 0.61 eV. By axis, it is first reached at 1.76 eV along a, 1.39 eV along b and 2.00 eV along c.", "Up to 8 eV, the mean ε₂, smoothed by 0.1 eV, has peaks of 7.7 at 1.9 eV, 2.3 at 3.0 eV and 5.0 at 5.7 eV.", "With the ions held, the mean permittivity is 7.22 in the static limit, for a long-wave index of 2.69 and a birefringence of 0.790. At 589 nm the mean refractive index is 2.15 (2.69 along a, 2.03 along b and 2.68 along c), with a birefringence of 0.664. That photon's energy lies above the direct gap, so the index there is the real part of a complex one, and can change fast with the wavelength. The mean index doesn't rise from 656 nm to 486, where it is 3.64 and 2.11, so it has no Abbe number.", "Sunlight (AM1.5G) offers 61.3 mA/cm² above the band gap of 0.63 eV, of which a film 500 nm thick on a mirror, with no reflection at its front, absorbs 35.6. With only the radiative loss of a perfect absorber with that gap, the film's efficiency would be 11.3%.", "The shift exceeds the gap that it corrects, so the strength of the absorption near the edge is uncertain. In a magnet one shift for all transitions is crude, and those within an ion's own shell, which colour many such crystals, are missing.", "HSE06 can hold up moments and open a false gap in a compound of a 4d or 5d metal that is really a metal, as many ruthenates and molybdates are.", "The remaining notes are on the crystal's structure and ground state.", "Another structure of this formula, one built by analogy with a form of Sr₂MnMoO₆, in space group I4/m, lies 17 meV per atom below the crystal.", "The lowest calculated mixture of competing phases rests on the fitted energy of Mo, with which that metal's compounds are usually off by 0.1 eV for each of its atoms, and seldom by over 0.3. Alloys and other metal-rich compounds of Mo are left out in r²SCAN+U, and one of them might lower the mixture."]}, "run_times": {"this_property": ["Our DFT code, HSE06 single point with band energies, 3 runs (40 atoms, 3×3×3 k-mesh, bands at 7 k-points, spin-polarised): 1.7 to 2.5 min each on 32 vCPUs (AMD EPYC), summing to 6.6 min.", "Our DFT code, PBEsol+U single point, 2 runs (40 atoms, 8 k-points, spin-polarised): 18 to 29 s each on 4 vCPUs (AMD EPYC).", "Our DFT code, PBEsol+U search for the lowest filling of the orbitals (40 atoms, 8 k-points, spin-polarised, light settings): 3.6 min on 4 vCPUs (AMD EPYC).", "Our DFT code, r²SCAN+U single point with independent-particle optics (40 atoms, 200 k-points, 100-point k-mesh for the optics, 356 bands, k·p interpolation between the k-points, spin-polarised): 5.0 min on 16 vCPUs (Intel Xeon).", "Our DFT code, r²SCAN+U single point with independent-particle optics (40 atoms, 200 k-points, 1 k-point for the optics, 126 empty bands, spin-polarised): 2.5 min on 16 vCPUs (AMD EPYC).", "Together these used 5.8 vCPU-hours."]}}